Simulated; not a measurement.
{"formula": "C22H16N2", "space_group": "P-1", "property": "Bader charges", "method": {"name": "r²SCAN+rVV10, with Bader's analysis of an all-electron density by linearised augmented plane waves (LAPW), on the structure that was relaxed by PAW", "program": "dft", "known_error": "We give no figure for the error by LAPW, which is used since the crystal has a C–C bond under 1.3 Å. How the electrons of a short C–C bond, triple or double, are divided between its two carbons is sensitive to the method and the basis, so those carbons' own charges are less sure than an element's mean."}, "notes": ["Sites are numbered by element in the order of the structure's list, and are given only where an element's atoms differ by 0.05 e or more.", "A Bader charge is not an oxidation state: in a salt it's usually smaller, and in an alloy it also counts how the atoms share the space.", "Our own script averages the atoms' charges, and gives any maximum of the density on a bond between two like atoms of a non-metal or metalloid to those atoms.", "The remaining notes are on the crystal's structure and ground state.", "In a crystal of molecules, the gap in r²SCAN+rVV10 was typically 35 to 45% narrower than by G₀W₀ in our tests."], "structure": {"cell": {"a": 5.986, "b": 8.088, "c": 9.213, "alpha": 95.41, "beta": 108.49, "gamma": 107.43}, "sites": [["C", "2i", 0.0046, 0.0476, 0.4443], ["C", "2i", 0.0649, 0.7143, 0.693], ["C", "2i", 0.1186, 0.8232, 0.5901], ["C", "2i", 0.1284, 0.8884, 0.0634], ["C", "2i", 0.1349, 0.1676, 0.9868], ["C", "2i", 0.1809, 0.5899, 0.7245], ["C", "2i", 0.2609, 0.058, 0.0494], ["C", "2i", 0.2585, 0.7751, 0.1246], ["C", "2i", 0.2903, 0.7984, 0.5242], ["C", "2i", 0.37, 0.6787, 0.1767], ["C", "2i", 0.3975, 0.6718, 0.5639], ["H", "2i", 0.0685, 0.2749, 0.2534], ["H", "2i", 0.1117, 0.0305, 0.3719], ["H", "2i", 0.1376, 0.504, 0.8031], ["H", "2i", 0.2401, 0.2984, 0.9777], ["H", "2i", 0.3385, 0.8738, 0.4408], ["H", "2i", 0.4639, 0.1027, 0.0883], ["H", "2i", 0.4683, 0.5946, 0.2298], ["H", "2i", 0.5294, 0.6509, 0.5122], ["N", "2i", 0.3469, 0.5681, 0.6629]], "relaxed_in": "r²SCAN+rVV10", "starting_structure": "a measured one from the Crystallography Open Database"}, "values": {"mean_charges_e": {"C": 0.06, "H": 0.07, "N": -1.27}, "charges_of_unlike_sites_e": {"C1": -0.01, "C2": -0.03, "C3": 0.01, "C4": 0.06, "C5": 0.0, "C6": 0.56, "C7": 0.0, "C8": -0.4, "C9": -0.02, "C10": -0.03, "C11": 0.54, "H1": 0.05, "H2": 0.03, "H3": 0.04, "H4": 0.05, "H5": 0.05, "H6": 0.06, "H7": 0.25, "H8": 0.05}, "mean_basin_volumes_Å3": {"C": 11.9, "H": 6.2, "N": 15.5}}, "ground_state": {"method": "r²SCAN+rVV10", "program": "dft", "energy_above_hull_meV_per_atom": 296, "magnetic_order": "none"}, "notes_on_the_results": {"notes": ["The remaining notes are on the crystal's structure and ground state.", "Its volume ends 6% smaller than in the measured structure from which it began. The calculation leaves out thermal and zero-point expansion."]}, "run_times": {"this_property": ["r²SCAN+rVV10 all-electron LAPW single point with Bader charges (40 atoms, 112 k-points): 4.5 min on 16 vCPUs (Intel Xeon)."]}}